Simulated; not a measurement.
{"formula": "ReNCl4", "space_group": "I4", "property": "phonon spectrum", "method": {"name": "harmonic phonons by finite displacements in r²SCAN+rVV10", "program": "The DFT code for the forces and phonopy 4.13 for the dynamical matrices, with our own scripts for the force constants, their interpolation and the sums", "known_error": "In our tests of r²SCAN on insulators without moments, the highest optical frequency at Γ, without any longitudinal shift, was typically 1.3% from the measured one (91 crystals) and the entropy at 298 K 1.2% (62), with nine in ten within about 6 and 4%, but one soft polar mode was 30% too low. Those tests had phonopy's usual interpolation, and not this one, which hasn't been tested against measurement. It's least sure for the softest sound waves, which it can make too stiff or too soft, and so for the displacements, above all in layers, chains or molecules."}, "notes": ["The force constants are from frozen waves at 4 distinct wavevectors, on a superlattice that is at least 8 Å across.", "The LO–TO splitting is from Born charges and ε∞ found by perturbation theory with r²SCAN.", "The optical frequencies at Γ are without the shift of the longitudinal modes.", "The sums over the modes are given whether or not the crystal survives to each temperature, and leave out anharmonicity and thermal expansion.", "An instability between the calculated wavevectors could be missed, as could a weak one to a uniform strain.", "The Debye temperature is that of a Debye spectrum with the same mean frequency, and can lie far from the usual one, which rests on the sound waves.", "Wavevectors q are in the reciprocal axes of the conventional cell. After ≡ comes the shortest equivalent one.", "The values leave out spin–orbit coupling.", "The remaining notes are on the crystal's structure and ground state.", "The gap of a halide in r²SCAN+rVV10 is typically 25 to 35% too narrow, by our tests."], "caution": "Some of these results are doubtful; see the notes after them.", "structure": {"cell": {"a": 8.216, "c": 4.002}, "sites": [["Re", "2a", 0, 0, 0], ["N", "2a", 0, 0, 0.4161], ["Cl", "8c", 0.0756, 0.7351, 0.9121]], "relaxed_in": "r²SCAN+rVV10", "starting_structure": "a calculated one from the Materials Project"}, "values": {"has_imaginary_modes": false, "highest_frequency_cm-1": 1181, "optical_frequencies_at_gamma_cm-1": [97, 121, 121, 132, 148, 148, 191, 227, 316, 332, 332, 383, 383, 390, 1043], "highest_longitudinal_frequency_at_gamma_cm-1": 1071, "frequencies_at_zone_boundary_cm-1": {"q = (1/2, 1/2, 0)": [30, 31, 51, 82, 115, 125, 130, 147, 167, 194, 223, 323, 323, 365, 382, 388, 393, 1043], "q = (0, 0, 1) ≡ (1, 0, 0)": [44, 57, 57, 66, 120, 120, 126, 165, 165, 196, 217, 328, 354, 354, 386, 386, 386, 1043], "q = (1/2, 0, 1/2)": [58, 59, 68, 70, 84, 114, 118, 161, 163, 193, 222, 316, 349, 351, 370, 370, 388, 1180]}, "dispersion_cm-1": {"(ζ, 0, 0)": {"ζ = 0": [0, 0, 0, 97, 121, 122, 132, 148, 158, 191, 227, 316, 332, 368, 383, 390, 390, 1043], "ζ = 1/4*": [16, 21, 24, 92, 121, 122, 131, 150, 160, 192, 226, 315, 335, 366, 383, 388, 390, 1043], "ζ = 1/2*": [30, 38, 43, 82, 121, 122, 129, 156, 162, 194, 222, 318, 342, 361, 382, 386, 390, 1043], "ζ = 3/4*": [40, 51, 54, 72, 120, 121, 127, 162, 164, 196, 218, 324, 350, 356, 383, 386, 389, 1043], "ζ = 1": [44, 57, 57, 66, 120, 120, 126, 165, 165, 196, 217, 328, 354, 354, 386, 386, 386, 1043]}, "(ζ, ζ, 0)": {"ζ = 0": [0, 0, 0, 97, 121, 122, 132, 148, 158, 191, 227, 316, 332, 368, 383, 390, 390, 1043], "ζ = 1/8*": [11, 12, 20, 94, 121, 122, 132, 149, 159, 192, 226, 316, 332, 367, 383, 389, 391, 1043], "ζ = 1/4*": [21, 22, 36, 89, 119, 123, 131, 149, 162, 192, 225, 317, 330, 366, 382, 389, 392, 1043], "ζ = 3/8*": [27, 29, 47, 84, 117, 124, 130, 148, 165, 193, 223, 320, 327, 365, 382, 388, 392, 1043], "ζ = 1/2": [30, 31, 51, 82, 115, 125, 130, 147, 167, 194, 223, 323, 323, 365, 382, 388, 393, 1043]}, "(0, 0, ζ)": {"ζ = 0": [0, 0, 0, 97, 121, 121, 132, 148, 148, 192, 227, 316, 332, 332, 383, 383, 390, 1070], "ζ = 1/4*": [33, 33, 86, 93, 98, 100, 125, 154, 157, 192, 225, 314, 337, 339, 377, 378, 390, 1129], "ζ = 1/2*": [56, 58, 71, 72, 84, 116, 117, 159, 164, 194, 222, 315, 347, 352, 370, 370, 388, 1181], "ζ = 3/4*": [46, 50, 72, 94, 106, 107, 120, 164, 167, 192, 218, 322, 351, 353, 378, 379, 384, 1113], "ζ = 1": [44, 57, 57, 66, 120, 120, 126, 165, 165, 196, 217, 328, 354, 354, 386, 386, 386, 1043]}}, "density_of_states": {"bin_width_cm-1": 100, "percent_of_modes": [25, 31, 6, 33, 0, 0, 0, 0, 0, 0, 2, 3]}, "mean_frequency_cm-1": 255, "mean_frequency_by_element_cm-1": {"Re": 160, "N": 582, "Cl": 196}, "debye_temperature_of_the_mean_frequency_K": 488, "widest_gap_cm-1": 650, "branch_groups": [{"branches": 7, "range_cm-1": [0, 132], "kinetic_energy_percent": {"Cl": 74, "Re": 23}}, {"branches": 2, "range_cm-1": [147, 167], "kinetic_energy_percent": {"Cl": 82, "Re": 17}}, {"branches": 1, "range_cm-1": [191, 196], "kinetic_energy_percent": {"Cl": 50, "Re": 47}}, {"branches": 1, "range_cm-1": [217, 227], "kinetic_energy_percent": {"Cl": 100}}, {"branches": 6, "range_cm-1": [314, 393], "kinetic_energy_percent": {"Cl": 61, "N": 30}}, {"branches": 1, "range_cm-1": [1043, 1181], "kinetic_energy_percent": {"N": 94}}], "zero_point_energy_meV_per_atom": 47.3, "vibrational_free_energy_meV_per_atom": {"50 K": 46, "100 K": 42, "200 K": 24, "298 K": -3, "600 K": -127, "1000 K": -349}, "vibrational_entropy_J_per_K_mol_atoms": {"50 K": 4.6, "100 K": 11.5, "200 K": 22.8, "298 K": 30.9, "600 K": 46.8, "1000 K": 59.1}, "isochoric_heat_capacity_J_per_K_mol_atoms": {"50 K": 7.1, "100 K": 13.0, "200 K": 19.1, "298 K": 21.4, "600 K": 23.7, "1000 K": 24.5}, "isochoric_specific_heat_at_298_K_J_per_g_K": 0.376, "mean_on_site_force_constant_N_per_m": {"Re": 606, "N": 392, "Cl": 109}, "rms_displacement_along_one_axis_at_298_K_Å": {"Re": 0.109, "N": 0.137, "Cl": 0.149}, "rms_displacement_along_one_axis_at_0_K_Å": {"Re": 0.035, "N": 0.063, "Cl": 0.062}, "rms_displacement_by_axis_at_298_K_Å": {"Re": {"c": 0.084, "perpendicular to c": 0.12}, "N": {"c": 0.088, "perpendicular to c": 0.156}, "Cl": {"c": 0.17, "perpendicular to c": 0.137}}}, "ground_state": {"method": "r²SCAN+rVV10", "program": "dft", "energy_above_hull_meV_per_atom": 108, "magnetic_order": "none"}, "notes_on_the_results": {"notes": ["For the interpolation, each force constant, apart from the dipoles' part, which is summed by Ewald's method, is shared among its pair's periodic images, with weights that fall as the seventh power of their distance, and the shares are then adjusted to meet Born and Huang's conditions of rotational invariance and zero stress. That leaves the modes at the superlattice's own wavevectors as they were calculated.", "The zone's boundary is listed only where a wave doubles the cell. The softest mode there has 59% of its kinetic energy on Re and 36% on Cl, and moves the atoms mostly perpendicular to c.", "The displacements are rough, since they rest on long waves that slide layers, chains or molecules past one another.", "The dispersion's lines are in the reciprocal axes of the conventional cell, and run from Γ up to the wave that doubles the primitive cell. A point with * is interpolated, which is least sure for the lowest branches, and can make a real mode imaginary, or an imaginary one real. At ζ = 0 the longitudinal modes have their shift for that direction. On a superlattice under 10 Å across, a low mode with * can be off by half or more, as one was in our test of HfVGe.", "The remaining notes are on the crystal's structure and ground state.", "Learned potentials relaxed some other structures of this formula and put them higher, and DFT didn't calculate them, so one may still be lower."]}, "run_times": {"this_property": ["r²SCAN+rVV10 single point, 11 runs (6 atoms, 192 k-points): 12 to 15 s each on 4 vCPUs (AMD EPYC), summing to 2.5 min.", "r²SCAN+rVV10 single point, 33 runs (12 atoms, 96 k-points): 6 to 12 s each on 16 vCPUs (AMD EPYC), summing to 5.2 min.", "r²SCAN DFPT permittivity and Born charges with their ground state (6 atoms, 160 k-points, further k-points of its own for the field's response): 13 s on 16 vCPUs (AMD EPYC).", "phonopy, phonon spectrum and thermal properties from given force constants (6 atoms): 2 s on 4 vCPUs (Intel Xeon).", "phonopy, phonon spectrum and thermal properties from given force constants (6 atoms): 13 s on 1 vCPU (Intel Xeon).", "phonopy, phonon density of states from given force constants (6 atoms): 6 s on 1 vCPU (Intel Xeon).", "phonopy, phonon dispersion from given force constants (6 atoms): 1 s on 1 vCPU (Intel Xeon).", "Together these used 98 vCPU-minutes."]}}